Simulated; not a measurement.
{"formula": "RuRh4Pt5", "space_group": "P4/mmm", "property": "Bader charges", "method": {"name": "r²SCAN, with Bader's analysis of the density", "program": "our DFT code", "known_error": "In our tests on over 100 crystals, our DFT code's and VASP's mean charges of an element differed by 0.01 e in the median, and by about 0.3 e at most, in perchlorates, where our DFT code's match a calculation with all the electrons."}, "notes": ["Sites are numbered by element in the order of the structure's list, and are given only where an element's atoms differ by 0.05 e or more.", "A Bader charge is not an oxidation state: in a salt it's usually smaller, and in an alloy it also counts how the atoms share the space.", "Our own script averages the atoms' charges, and gives any maximum of the density on a bond between two like atoms of a non-metal or metalloid to those atoms.", "Electrons between the atoms, as in an electride, count as an atom's unless the density has a maximum there.", "The values leave out spin–orbit coupling."], "caution": "The crystal's structure or ground state is in some doubt; see the notes after the results.", "values": {"mean_charges_e": {"Ru": 0.38, "Rh": 0.18, "Pt": -0.22}, "charges_of_unlike_sites_e": {"Pt1": -0.19, "Pt2": -0.26, "Pt3": -0.19}, "mean_basin_volumes_Å3": {"Ru": 13.0, "Rh": 13.5, "Pt": 15.5}}, "structure": {"cell": {"a": 2.733, "c": 19.388}, "sites": [["Ru", "1a", 0, 0, 0], ["Rh", "2g", 0, 0, 0.2001], ["Rh", "2g", 0, 0, 0.3997], ["Pt", "1d", 0.5, 0.5, 0.5], ["Pt", "2h", 0.5, 0.5, 0.0981], ["Pt", "2h", 0.5, 0.5, 0.2998]], "relaxed_in": "r²SCAN", "starting_structure": "a calculated one from the Alexandria database"}, "ground_state": {"method": "r²SCAN", "program": "our DFT code", "energy_above_hull_meV_per_atom": 26, "magnetic_order": "ferromagnetic", "kind_of_order_is_decided_in_this_method": false}, "notes_on_the_results": {"notes": ["The remaining notes are on the crystal's structure and ground state.", "The magnetic order is undecided, since the lowest states are too close to rank with confidence. DFT often gives a metal weak moments that the real one lacks, so this one's may not be real.", "The ground state leaves out spin–orbit coupling, which is strong on Rh, and can change or remove the moments, and with them the order and any gap."]}, "run_times": {"this_property": ["Our DFT code, r²SCAN single point with Bader charges (10 atoms, 676 k-points, spin-polarised): 43 s on 16 vCPUs (AMD EPYC)."]}}